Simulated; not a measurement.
{"formula": "Cu3Au3Ga", "space_group": "P6_3/m", "property": "orbital make-up of the electronic states", "method": {"name": "r²SCAN, with Löwdin's projections of the states", "program": "our DFT code", "known_error": "In our tests on 61 crystals, our DFT code and VASP agreed within 0.05 eV on a centre and 1 point on a share nine times in ten, but another choice of orbitals often changes a share by 10 to 60% of itself, and typically moves a centre by 0.1 eV, or by 0.3 for an early metal's d and 0.7 for a metal's p."}, "notes": ["Our DFT code projects the states on free atoms' orbitals, made orthogonal by Löwdin's method, and our own script averages over energy, so counts and shares are approximate.", "A shell's centre is the mean energy of the middle 80% of its filled states, over all its element's atoms, and its marks are the means around their 10% and 90% points. Its count includes its share of the bonds, so a formally empty shell has one too.", "Energies are from the Fermi level, and states are counted down to −12 eV, or −17 for Ga 4s and Ga 4p. A shell may have gaps between its marks, so its centre is a mean and needn't be a level. Weight in a distant band can pull a mark far out, and the centre too.", "Densities of states are of both spins, and are converged to about 5%, except beside narrow peaks and in dips. Those at the Fermi level are averaged over about 0.1 eV, so beside a steep edge they take in its tail.", "These states are calculated without spin–orbit coupling, which would split Au 5d."], "caution": "Some of these results are doubtful; see the notes after them.", "values": {"filled_shells": {"Cu 3d": {"electrons_per_atom": 9.8, "centre_eV": -2.86, "lower_mark_eV": -4.5, "upper_mark_eV": -2.0}, "Au 5d": {"electrons_per_atom": 9.7, "centre_eV": -4.91, "lower_mark_eV": -6.7, "upper_mark_eV": -2.5}, "Ga 4s": {"electrons_per_atom": 1.4, "centre_eV": -7.1, "lower_mark_eV": -9.7, "upper_mark_eV": -1.2}, "Ga 4p": {"electrons_per_atom": 2.8, "centre_eV": -4.09, "lower_mark_eV": -7.3, "upper_mark_eV": -0.6}}, "states_at_the_fermi_level_per_eV_per_atom": 0.26, "mean_states_per_eV_per_atom_in_ranges_from_the_fermi_level": {"−1.5 to 0 eV": 0.33, "−0.3 to 0 eV": 0.27, "0 to 0.3 eV": 0.27, "0 to 1.5 eV": 0.27}, "shares_at_the_fermi_level_percent": {"Ga 4p": 23, "Cu 3d": 16, "Au 5d": 13, "Ga 4s": 6, "the rest": 42}, "states_at_the_fermi_level_per_eV_per_atom_of_its_element": {"Cu 3d": 0.097, "Au 5d": 0.081, "Ga 4s": 0.11, "Ga 4p": 0.42}}, "structure": {"cell": {"a": 7.249, "c": 4.528}, "sites": [["Cu", "6h", 0.4871, 0.112, 0.25], ["Au", "6h", 0.0589, 0.7949, 0.25], ["Ga", "2c", "1/3", "2/3", 0.25]], "relaxed_in": "r²SCAN", "starting_structure": "a calculated one from the Alexandria database"}, "ground_state": {"method": "r²SCAN", "program": "our DFT code", "energy_above_hull_meV_per_atom": 31, "magnetic_order": "none"}, "notes_on_the_results": {"notes": ["Within 1.5 eV of the Fermi level the density of states, per eV and atom and averaged over about 0.1 eV, is highest (0.47) at the lower end of that range. Within 1.5 eV of the Fermi level it is lowest (0.23) at the upper end of that range.", "The rest of the states lies in shells that aren't named, such as most elements' outer s, or in no orbital, as between the atoms. At the Fermi level it is so large that the named shells are a poor description. Most metals' empty p shells aren't projected on, so their neighbours' counts and shares take in part of that weight."]}, "run_times": {"this_property": ["Our DFT code, r²SCAN single point with density of states (14 atoms, 288 k-points, 1,815-point k-mesh for the density of states): 32 s on 16 vCPUs (Intel Xeon)."]}}